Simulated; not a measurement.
{"formula": "Zn2Ge2As3P", "space_group": "C2", "property": "Seebeck coefficient against doping and temperature", "of": {"carriers": "holes"}, "method": {"name": "Boltzmann equation at a constant relaxation time, on r²SCAN's bands with spin–orbit coupling", "program": "The DFT code and BoltzTraP2 26.3.1", "known_error": "In our tests on 18 doped crystals with gaps under 1 eV in r²SCAN, it missed 76 measured coefficients by 24 μV/K in the median, and nine in ten by under 100."}, "notes": ["BoltzTraP2 interpolated the bands from 584 k-points that symmetry leaves distinct, and misses further points near the edges by about 2 meV.", "Each mass is that of one parabolic band with as many holes and the same conductivity or Seebeck coefficient. Those are of the holes alone, and count the undoped crystal's own among them.", "The values without an axis are for grains of all orientations side by side. In so low a symmetry the axes are the conductivity's principal ones, which are found anew at each doping and temperature.", "While one sign of carrier conducts, the coefficient depends on how the relaxation time changes with energy, and not on its length. The second set of values has scattering in proportion to the density of states, which in doped crystals missed measurements by more, nearly always falling short, and sometimes had the wrong sign.", "Doping only moves the Fermi level in the static crystal's bands, which is crude at 10²¹ per cm³. Phonon drag and polarons are left out, and whether the crystal can be so doped or so heated isn't calculated."], "caution": "Some of these results are doubtful; see the notes after them.", "structure": {"cell": {"a": 12.393, "b": 5.625, "c": 5.605, "beta": 116.63}, "sites": [["Zn", "4c", 0.1208, 0, 0.8612], ["Ge", "4c", 0.1236, 0.4862, 0.3786], ["As", "2a", 0, 0.7392, 0], ["As", "4c", 0.2499, 0.2404, 0.2488], ["P", "2b", 0, 0.2484, 0.5]], "relaxed_in": "r²SCAN", "starting_structure": "a calculated one from the Open Quantum Materials Database"}, "values": {"net_doping_per_cm3": [1e+18, 1e+19, 1e+20, 1e+21], "seebeck_coefficient_microvolt_per_K": {"300 K": [408, 234, 106, 40], "600 K": [553, 360, 190, 77], "900 K": [557, 435, 251, 108]}, "seebeck_coefficient_with_scattering_by_density_of_states_microvolt_per_K": {"300 K": [274, 118, 47, 20], "600 K": [424, 238, 100, 36], "900 K": [246, 314, 151, 51]}, "seebeck_coefficient_by_axis_microvolt_per_K": {"best conducting": {"300 K": [388, 223, 106, 40], "600 K": [547, 355, 188, 75], "900 K": [564, 432, 249, 107]}, "second": {"300 K": [424, 242, 106, 41], "600 K": [557, 363, 191, 78], "900 K": [556, 438, 253, 109]}, "third": {"300 K": [420, 240, 107, 41], "600 K": [556, 362, 191, 77], "900 K": [548, 437, 252, 108]}}, "conductivity_over_relaxation_time_1e18_per_ohm_m_s": {"300 K": [0.077, 0.73, 6.6, 56], "600 K": [0.067, 0.66, 6.3, 55], "900 K": [0.067, 0.62, 6.0, 54]}, "conductivity_over_relaxation_time_by_axis_1e18_per_ohm_m_s": {"best conducting": {"300 K": [0.096, 0.86, 7.3, 61], "600 K": [0.076, 0.75, 7.0, 60], "900 K": [0.074, 0.69, 6.6, 58]}, "second": {"300 K": [0.068, 0.67, 6.3, 55], "600 K": [0.063, 0.63, 6.0, 54], "900 K": [0.064, 0.59, 5.8, 53]}, "third": {"300 K": [0.067, 0.65, 6.1, 53], "600 K": [0.061, 0.61, 5.8, 52], "900 K": [0.062, 0.57, 5.6, 50]}}, "undoped_seebeck_coefficient_microvolt_per_K": {"600 K": -392, "900 K": -244}, "undoped_seebeck_coefficient_with_scattering_by_density_of_states_microvolt_per_K": {"600 K": -677, "900 K": -427}, "undoped_seebeck_coefficient_by_axis_microvolt_per_K": {"best conducting": {"600 K": -432, "900 K": -273}, "second": {"600 K": -329, "900 K": -200}, "third": {"600 K": -412, "900 K": -257}}, "undoped_conductivity_over_relaxation_time_1e18_per_ohm_m_s": {"600 K": 0.00076, "900 K": 0.03}, "undoped_conductivity_over_relaxation_time_by_axis_1e18_per_ohm_m_s": {"best conducting": {"600 K": 0.00079, "900 K": 0.031}, "second": {"600 K": 0.00074, "900 K": 0.03}, "third": {"600 K": 0.00074, "900 K": 0.03}}, "undoped_carriers_of_each_sign_per_cm3": {"600 K": 3200000000000000.0, "900 K": 1.6e+17}, "fermi_level_below_the_valence_band_top_eV": {"300 K": [-0.04, 0.02, 0.13, 0.38], "600 K": [-0.17, -0.05, 0.1, 0.37], "900 K": [-0.33, -0.15, 0.05, 0.35]}, "conductivity_mass_in_electron_masses": {"300 K": [0.36, 0.39, 0.43, 0.5], "600 K": [0.42, 0.43, 0.45, 0.51], "900 K": [0.45, 0.46, 0.47, 0.52]}, "seebeck_mass_in_electron_masses": {"300 K": [0.51, 0.6, 0.83, 1.4], "600 K": [0.8, 0.82, 0.95, 1.3], "900 K": [0.98, 0.99, 1.1, 1.3]}, "highest_power_factor_over_relaxation_time_1e10_W_per_m_K2_s": {"300 K": 9.5, "600 K": 33, "900 K": 63}, "doping_at_that_power_factor_per_cm3": {"300 K": 8e+20, "600 K": 8e+20, "900 K": 9e+20}, "seebeck_coefficient_at_that_power_factor_microvolt_per_K": {"300 K": 47, "600 K": 87, "900 K": 114}, "with_a_coefficient_of_at_least_100_microvolt_per_K": {"highest_power_factor_over_relaxation_time_1e10_W_per_m_K2_s": {"300 K": 7.5, "600 K": 32}, "doping_at_that_power_factor_per_cm3": {"300 K": 1e+20, "600 K": 6e+20}, "seebeck_coefficient_at_that_power_factor_microvolt_per_K": {"300 K": 101, "600 K": 100}}, "gap_of_these_bands_eV": 0.85}, "ground_state": {"method": "r²SCAN", "program": "dft", "energy_above_hull_meV_per_atom": 3, "magnetic_order": "none"}, "notes_on_the_results": {"notes": ["The undoped crystal's own electrons and holes change the coefficient by 10 μV/K or more up to 10¹⁸ per cm³ at 900 K, and the second set's often at heavier doping and lower temperature too. Those values hang on the gap, and on giving electrons and holes the same relaxation time. r²SCAN usually makes a gap too narrow. HSE06 gives these bands a gap of 1.30 eV.", "The bands have a gap of 0.85 eV, against a gap of 0.91 eV without spin–orbit coupling.", "Within 0.3 eV of their top, the valence bands have maxima at Γ (one valley) and at Γ (one valley, 0.29 eV lower).", "The undoped values hang on the gap, and the coefficient above all on the assumption that electrons and holes have the same relaxation time. At 600 K they hold only for a perfect crystal, since a real one's defects can outnumber so few carriers. At 300 K the gap is too wide for the sums to give them.", "The highest power factor is sought among the dopings of 10¹⁷ to 10²¹ per cm³ that give the coefficient the carriers' own sign, and leave the Fermi level within 0.5 eV of the gap. At 300 and 600 K its coefficient is under 100 μV/K in size, so the carriers' own conduction of heat would leave a poor thermoelectric.", "The remaining notes are on the crystal's structure and ground state.", "At its size, the gap in r²SCAN is typically 20 to 40% too narrow, by our tests, and can be under half the real one."]}, "run_times": {"this_property": ["r²SCAN+SOC single point with band energies, 4 runs (8 atoms, 120 k-points): from 23 s (bands at 35 k-points) to 66 s (bands at 258 k-points) on 16 vCPUs (AMD EPYC), summing to 3.0 min.", "BoltzTraP2, band interpolation and Boltzmann transport (8 atoms, 14 bands, 584 irreducible k-points): 30 s on 4 vCPUs (AMD EPYC).", "BoltzTraP2, band interpolation and search for valleys (8 atoms, 14 bands, 584 irreducible k-points): 27 s on 4 vCPUs (AMD EPYC).", "Together these used 52 vCPU-minutes."]}}